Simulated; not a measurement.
{"formula": "In3O4F", "space_group": "Cc", "property": "spin–orbit splittings at the band edges", "method": {"name": "r²SCAN with spin–orbit coupling", "program": "dft", "known_error": "In our tests on 11 semiconductors with no atom heavier than tellurium, r²SCAN's split-off energies were typically 5% under the measured ones (in Carrier and Wei, arXiv:cond-mat/0403409), while its gaps are usually too narrow, and its spin splittings have had only one test against measurement (Sakano et al., arXiv:1205.3005)."}, "notes": ["The bands, and so the gap, were made self-consistent with spin–orbit coupling, with no atom moved.", "The remaining notes are on the crystal's structure and ground state.", "The gap of an oxide of Zn, Cd, In or tetravalent Sn in r²SCAN is often half the real one."], "values": {"r²SCAN_gap_without_the_coupling_eV": 1.78, "r²SCAN_gap_with_the_coupling_eV": 1.78, "valence_top_at": "Γ", "conduction_bottom_at": "Γ", "valence_spin_splitting_meV": 0, "valence_spin_splitting_coefficient_α_eV_Å": "under 0.05", "conduction_spin_splitting_meV": 0, "conduction_spin_splitting_coefficient_α_eV_Å": "under 0.05"}, "structure": {"cell": {"a": 11.121, "b": 5.526, "c": 7.474, "beta": 110.4}, "sites": [["In", "4a", 0, 0.004, 0], ["In", "4a", 0.1108, 0.4925, 0.2129], ["In", "4a", 0.3568, 0.0183, 0.2698], ["O", "4a", 0.0608, 0.3426, 0.4391], ["O", "4a", 0.1789, 0.1661, 0.1466], ["O", "4a", 0.4058, 0.1678, 0.5511], ["O", "4a", 0.4883, 0.3032, 0.2424], ["F", "4a", 0.298, 0.3435, 0.8416]], "relaxed_in": "r²SCAN", "starting_structure": "a calculated one from the Alexandria database"}, "ground_state": {"method": "r²SCAN", "program": "dft", "energy_above_hull_meV_per_atom": 84, "magnetic_order": "none"}, "notes_on_the_results": {"notes": ["Without the coupling, neither edge is a threefold level that lies clear of the other bands, so no split-off energy is given.", "Spins at the valence edge: the band's two branches lie within 1 meV of each other. Near Γ they have no splitting that is linear in k, or one with a coefficient under 0.05 eV Å. The fit gives about 0.009, which is too small to be resolved here.", "Spins at the conduction edge: the band's two branches lie within 1 meV of each other. Near Γ they have no splitting that is linear in k, or one with a coefficient under 0.05 eV Å. The fit gives about 0.006, which is too small to be resolved here."]}, "run_times": {"this_property": ["r²SCAN+SOC single point with band energies (16 atoms, 48 k-points, with a search for the band edges over many further k-points): 40 s on 16 vCPUs (AMD EPYC)."]}}